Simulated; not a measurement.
{"formula": "Ba2GdInSe5", "space_group": "Cmc2_1", "property": "the f ion's valence, multiplet and levels, and the gap that they leave", "method": {"name": "the Hubbard-I limit, starting from the crystal as relaxed in r²SCAN+rVV10", "program": "Elk 10.2.4; Quantum ESPRESSO 7.5 for the free ion's tabulated level and orbital", "run_in": "PBEsol", "as_run": ["Hubbard-I limit, from all-electron PBEsol without spin in Elk, with Gd's 4f electrons held in its core. The model omits their mixing with the bands, and their crystal field. The count is changed on every Gd at once, so a dilute one's levels may differ."], "by_quantity": ["effective moment of the f ion: the free ion's multiplets, at 300 K", "position of the lowest empty 4f level, valence of the f ion: Hubbard-I limit"], "in_general": "All-electron PBEsol holds the f electrons in the core. Half an electron more or fewer gives the energy to gain or lose one. The free ion's multiplets are added, scaled to the lanthanides' measured spectra and ionisation energies (NIST). Mixing, crystal field and relaxation are left out. The loss energy is within 0.4 eV of EuO's and Ce₂O₃'s measured gaps, the gain energy 1 eV under Eu₂O₃'s (arXiv:1203.6771, cond-mat/0503667). Elk gives the crystal's levels, Quantum ESPRESSO the free ion's level and orbital, and TRIQS its multiplets. Our own scripts integrate the orbital's repulsion, add these up and choose the valence.", "caveats": ["PBEsol puts the filled bands too high.", "The f level, and any gap that it sets, moves by about 0.3 eV with the size of the sphere in which the f electrons are held."]}, "notes": ["Hubbard-I limit, from all-electron PBEsol without spin in Elk, with Gd's 4f electrons held in its core. The model omits their mixing with the bands, and their crystal field. The count is changed on every Gd at once, so a dilute one's levels may differ.", "The free ion's ground multiplet is ⁸S7/2, with g = 1.99 and a saturated moment of 7.0 μB, and the next lies 3.7 eV higher. Its effective moment at 300 K is 7.9 μB."], "values": {"f_ion's_valence_in_the_Hubbard-I_limit": 3, "energy_to_lift_an_f_electron_into_the_empty_bands_in_the_Hubbard-I_limit_in_eV": 9.1, "energy_to_bring_an_electron_from_the_filled_bands_into_the_f_shell_in_the_Hubbard-I_limit_in_eV": 5.7, "gap_in_the_Hubbard-I_limit_where_it_is_zero_or_a_4f_level_sets_it_in_eV": null, "PBEsol_gap_of_the_bands_other_than_f_at_the_valence_in_the_Hubbard-I_limit_in_eV": 1.0, "free_f_ion's_effective_moment_at_300_K_in_μB": 7.9}, "structure": {"cell": {"a": 4.289, "b": 18.856, "c": 13.31}, "sites": [["Ba", "4a", 0, 0.1169, 0], ["Ba", "4a", 0, 0.1318, 0.3677], ["Gd", "4a", 0, 0.2106, 0.6645], ["In", "4a", 0, 0.4483, 0.2447], ["Se", "4a", 0, 0.049, 0.6316], ["Se", "4a", 0, 0.291, 0.0228], ["Se", "4a", 0, 0.3136, 0.3144], ["Se", "4a", 0, 0.3576, 0.6813], ["Se", "4a", 0, 0.4949, 0.9164]], "relaxed_in": "r²SCAN+rVV10", "starting_structure": "a measured one from the Crystallography Open Database"}, "notes_on_the_results": {"notes": ["Gd is trivalent here, with seven 4f electrons. For each Gd, it would cost 9.1 eV to lift one into the empty bands and 5.7 eV to bring one in from the filled bands.", "With trivalent Gd, the other bands have a gap of 1.0 eV, which PBEsol usually makes 1 to 2 eV too small. PBEsol puts the filled bands too high. With Eu³⁺ filling the cells of 15 hosts, the cost of gaining an electron came out 0.2 to 2 eV under the peak of its charge-transfer absorption in them (Dorenbos, J. Mater. Chem. C 11, 8129, 2023), and least so beside Ti, V or S. The 4f levels lie outside that gap, though they may lie just inside the true one.", "Before rounding, the two costs add up to 14.8 eV. Of that, 1.0 eV is the bands' gap, and +5.1 eV comes from Hund's rules and spin–orbit coupling. The other 8.6 eV is mostly the screened repulsion U between evenly spread 4f electrons, and partly the Fermi level's shift as the other bands fill or empty.", "Leaving the ion in an excited multiplet gives further strong peaks, which cost up to 0.6 eV more in photoemission (for the strongest peak)."]}, "run_times": {"this_calculation": ["Elk, PBEsol all-electron ground state with f electrons in the core, 3 runs (18 atoms): 6.6 to 9.0 min each on 16 vCPUs, summing to 24 min."]}}